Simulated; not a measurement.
{"material": "Au(111) on C-ended WC(0001) (tungsten carbide structure)", "family": "metal films on conducting carbides and nitrides", "design": {"metal": "Au(111)", "substrate": "WC(0001):C"}, "interface": "Au(111) on C-ended WC(0001) (tungsten carbide structure)", "metal_structure": "fcc", "model": "A clean film on a clean face, at 0 K. It is strained to a common cell with at least six of its atoms to a layer, and never to a smaller one or a multiple of that, even where the two lattices match, so it usually meets the face at many different sites. The work of adhesion is the work to part them, or twice the metal's surface energy if that is less. The contact angle follows from it by the Young–Dupré equation.", "method": "r²SCAN+rVV10 with PAW at 450 eV, in the DFT code. The learned potential PET-MAD searched for the face's reconstruction and the film's placing, and DFT relaxed the lowest that it found, with the ceramic's lower half held and the film's outer layers rigid. There is no dipole correction. Each material's crystal and surface energy, and an insulator's band edges, were calculated once beforehand, and aren't among this design's timed runs.", "check_against_measurements": {"summary": "The work of adhesion was compared with published wetting, mostly read at second hand (Samsonov 1980, Xiao 1996, Nicholas 1998, Frage 2002, and others). Nearly all is of liquid drops, whose works were divided by 0.78, the median ratio of the liquids' measured tensions to the calculated surface energies. Only six pairs on these crystals were scored, too few for a verdict. Changes between Ag, Cu, Co and Ni on TiN were 0.89 J/m² off, against 1.68 for predicting none. The one change of substrate was 2.7 J/m² off, against a single doubtful angle for Co on ZrN, so the least change is supported only for a change of metal. On TiN and TiC, Ag, Cu, Co and Sn came out 0.5 to 1.2 J/m² too high. Pairs that reacted in the laboratory or were disputed were left out, though some are allowed here, such as Co on TiC. The angle was not scored, and the height is unchecked. Those six are all on the rock salt structure. Two that were found later, Cu on Mo₂C and Ag on Ti₂SnC, were missed by 0.1 and 0.2 J/m². The second was calculated to wet fully, so its value is just twice silver's surface energy. The other structures are unchecked, as are films of Sb, Bi and compounds.", "properties": {"work of adhesion": {"bar": "missed, with an error in a change of 1.30 J/m² where at most 0.45 was allowed, on 4 independent changes where 8 were needed", "least_change_taken_as_resolved": "1.5 J/m²"}}}, "caution": "Some of these results are doubtful; see the notes after them.", "work_of_adhesion_J_per_m2": 2.36, "work_to_part_J_per_m2": 2.36, "work_to_part_before_sides_relax_J_per_m2": 2.7, "work_to_part_by_PET_MAD_J_per_m2": 2.82, "contact_angle_degrees": 22, "metal_surface_energy_J_per_m2": 1.22, "ceramic_surface_energy_mean_of_both_faces_J_per_m2": 5.39, "first_layer_above_highest_ceramic_atom_angstrom": 2.08, "first_layer_to_nearest_ceramic_atom": {"Au–W": {"least_angstrom": 3.63, "mean_angstrom": 3.66}, "Au–C": {"least_angstrom": 2.07, "mean_angstrom": 2.1}}, "area_angstrom2": 51.2, "film_principal_strains": [0.0025, 0.0025], "angle_as_laid_between_film_shortest_in_plane_bond_and_face_shortest_repeat_degrees": 21.8, "k_mesh": [4, 4, 1], "registry": "Every atom of the first layer ends atop one C of the ceramic, within 0.04 Å sideways.", "structure_relaxed_by_PET_MAD": {"cell_angstrom": [[-5.813, -5.035, 0.0], [1.453, -7.552, 0.0], [0.0, 0.0, 27.355]], "elements": ["W", "W", "W", "W", "W", "W", "W", "C", "C", "C", "C", "C", "C", "C", "W", "W", "W", "W", "W", "W", "W", "C", "C", "C", "C", "C", "C", "C", "W", "W", "W", "W", "W", "W", "W", "C", "C", "C", "C", "C", "C", "C", "Au", "Au", "Au", "Au", "Au", "Au", "Au", "Au", "Au", "Au", "Au", "Au", "Au", "Au", "Au", "Au", "Au", "Au", "Au", "Au", "Au", "Au", "Au", "Au", "Au", "Au", "Au", "Au"], "positions_angstrom": [[-2.907, -10.07, 5.5], [-4.36, -7.552, 5.5], [-1.454, -7.552, 5.5], [-2.907, -5.035, 5.5], [-0.0, -5.035, 5.5], [-1.454, -2.518, 5.5], [-0.0, -0.0, 5.5], [-2.907, -8.391, 6.859], [-4.36, -5.874, 6.859], [-1.454, -5.874, 6.859], [-2.907, -3.357, 6.859], [-0.0, -3.357, 6.859], [-0.0, -8.391, 6.859], [-4.36, -10.908, 6.859], [-2.907, -10.069, 8.296], [-4.36, -7.552, 8.296], [-1.453, -7.552, 8.296], [-2.907, -5.034, 8.296], [0.0, -5.034, 8.296], [-1.453, -2.517, 8.296], [0.0, 0.0, 8.296], [-2.906, -8.39, 9.66], [-4.359, -5.872, 9.66], [-1.452, -5.874, 9.659], [-2.906, -3.355, 9.659], [0.002, -3.354, 9.659], [0.001, -8.39, 9.659], [-4.359, -10.907, 9.659], [-2.906, -10.063, 11.18], [-4.354, -7.545, 11.18], [-1.452, -7.552, 11.179], [-2.906, -5.03, 11.172], [0.003, -5.032, 11.17], [-1.45, -2.512, 11.173], [1.455, -7.549, 11.18], [-2.904, -8.386, 12.388], [-4.355, -5.864, 12.384], [-1.452, -5.869, 12.37], [-2.902, -3.349, 12.375], [0.006, -3.355, 12.373], [0.003, -8.39, 12.383], [-4.36, -10.903, 12.38], [-5.81, -8.377, 14.446], [-4.37, -10.897, 14.471], [-5.815, -13.441, 14.482], [-5.797, -18.451, 14.433], [-8.73, -13.408, 14.496], [-1.454, -10.903, 14.45], [-2.9, -13.391, 14.484], [-3.703, -6.914, 17.024], [-4.11, -9.76, 17.026], [-4.52, -12.637, 16.962], [-4.961, -15.521, 17.078], [-6.812, -10.853, 17.099], [-7.232, -13.733, 17.001], [-1.831, -11.583, 17.076], [-2.669, -5.571, 19.488], [-3.084, -8.448, 19.488], [-3.5, -11.325, 19.488], [-3.915, -14.202, 19.488], [-5.784, -9.527, 19.488], [-6.199, -12.404, 19.488], [-6.614, -15.281, 19.488], [-4.746, -8.208, 21.855], [-5.161, -11.085, 21.855], [-5.576, -13.962, 21.855], [-5.991, -16.839, 21.855], [-7.86, -12.164, 21.855], [-2.462, -10.006, 21.855], [-2.877, -12.883, 21.855]]}, "structure_relaxed_by_DFT": {"cell_angstrom": [[-5.813, -5.035, 0.0], [1.453, -7.552, 0.0], [0.0, 0.0, 27.355]], "elements": ["W", "W", "W", "W", "W", "W", "W", "C", "C", "C", "C", "C", "C", "C", "W", "W", "W", "W", "W", "W", "W", "C", "C", "C", "C", "C", "C", "C", "W", "W", "W", "W", "W", "W", "W", "C", "C", "C", "C", "C", "C", "C", "Au", "Au", "Au", "Au", "Au", "Au", "Au", "Au", "Au", "Au", "Au", "Au", "Au", "Au", "Au", "Au", "Au", "Au", "Au", "Au", "Au", "Au", "Au", "Au", "Au", "Au", "Au", "Au"], "positions_angstrom": [[-2.907, -10.07, 5.5], [-4.36, -7.552, 5.5], [-1.454, -7.552, 5.5], [-2.907, -5.035, 5.5], [-0.0, -5.035, 5.5], [-1.454, -2.518, 5.5], [-0.0, -0.0, 5.5], [-2.907, -8.391, 6.859], [-4.36, -5.874, 6.859], [-1.454, -5.874, 6.859], [-2.907, -3.357, 6.859], [-0.0, -3.357, 6.859], [-0.0, -8.391, 6.859], [-4.36, -10.908, 6.859], [-2.907, -10.069, 8.296], [-4.36, -7.552, 8.296], [-1.453, -7.552, 8.296], [-2.907, -5.034, 8.296], [0.0, -5.034, 8.296], [-1.453, -2.517, 8.296], [0.0, 0.0, 8.296], [-2.907, -8.391, 9.662], [-4.36, -5.874, 9.66], [-1.453, -5.874, 9.659], [-2.907, -3.356, 9.66], [0.001, -3.355, 9.66], [-0.0, -8.391, 9.66], [-4.36, -10.908, 9.66], [-2.91, -10.067, 11.169], [-4.357, -7.55, 11.17], [-1.455, -7.558, 11.168], [-2.912, -5.034, 11.16], [0.001, -5.036, 11.159], [-1.454, -2.516, 11.162], [1.451, -7.553, 11.167], [-2.911, -8.393, 12.345], [-4.365, -5.876, 12.337], [-1.456, -5.874, 12.309], [-2.906, -3.358, 12.32], [-0.004, -3.359, 12.319], [0.0, -8.388, 12.337], [-4.358, -10.914, 12.332], [-5.786, -8.413, 14.403], [-4.374, -10.934, 14.436], [-5.819, -13.443, 14.452], [-5.832, -18.462, 14.379], [-8.735, -13.429, 14.472], [-1.429, -10.885, 14.405], [-2.902, -13.396, 14.448], [-3.7, -6.896, 16.912], [-4.135, -9.732, 16.901], [-4.534, -12.625, 16.862], [-4.978, -15.506, 16.962], [-6.816, -10.841, 16.99], [-7.242, -13.728, 16.891], [-1.853, -11.575, 16.96], [-2.65, -5.577, 19.285], [-3.065, -8.454, 19.285], [-3.481, -11.331, 19.285], [-3.896, -14.208, 19.285], [-5.764, -9.533, 19.285], [-6.18, -12.41, 19.285], [-6.595, -15.287, 19.285], [-4.726, -8.214, 21.652], [-5.142, -11.091, 21.652], [-5.557, -13.968, 21.652], [-5.972, -16.845, 21.652], [-7.841, -12.17, 21.652], [-2.442, -10.012, 21.652], [-2.858, -12.889, 21.652]]}, "notes_on_the_results": {"warnings": ["The first layer's atoms have moved sideways against one another by 1.0 Å in rms, so that layer has turned or rearranged under the rest of the film, and the results are for that structure. In PET-MAD this placing takes 2.82 J/m² to part, against a median of 2.82 for all 16.", "Relaxed from where they part, the two sides would give 2.53 J/m². The work to part is less, since a side lies lower when it's relaxed as it was first made."]}, "run_times": ["search of a film's placings with PET-MAD (70 atoms): 50 s on 16 vCPUs (Intel Xeon).", "r²SCAN+rVV10 relaxation of a slab, 5 runs (28 to 70 atoms): 58 to 170 s each on 16 vCPUs (AMD EPYC, Intel Xeon)."]}